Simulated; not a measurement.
{"step": "CHNH2* → CHNH* + H*", "face": "RuAl(110)", "about": "Part of a network of reactions for the thermal atomic layer deposition of RuAl on itself. The slab was cut from the crystal at rev-vdW-DF2's lattice (a = 2.993 Å), and is 6.3 Å thick, with its lowest 50% of atoms held and Al and Ru outermost. In rev-vdW-DF2 its surface energy is 42% above that of the lowest face that was tried, (100), at chemical potentials midway between those of the film's equilibria with its two neighbouring solids. In rev-vdW-DF2's tests of this slab with Cl, CO and an adatom, a finer k-mesh than the energies' moved an energy of adsorption by up to 0.007 eV (0.4%), a wider cell (where the site was the same) by 0.01 eV (0.6%), and more held layers by 0.05 eV (2.7%), where the percentages are of those energies' mean size. The clean slab has no moment in rev-vdW-DF2, but r²SCAN+rVV10 has a magnetic state that is 1 meV an atom lower, which isn't used.", "method": "Plane-wave PAW DFT in our DFT code. rev-vdW-DF2 made the structures and vibrations, from starts that learned potentials proposed, and r²SCAN+rVV10, optB88-vdW and RPBE are single points on those structures. optB88-vdW is close kin to rev-vdW-DF2, so their agreement shows little, and RPBE has no dispersion, so it binds large fragments too weakly. A star marks what is adsorbed. Each fragment is alone in its cell on a clean face, where a film that grows is crowded and rough. Energies are electronic, with no zero-point energy unless they say so. The slab is Al32Ru32, with its lowest 32 atoms held, in a cell of 1.01 nm² by 22.5 Å, with a dipole correction. Its k-mesh is 2×2 shifted for structures and 3×3 for energies, which are extrapolated from a Gaussian smearing of 0.2 eV. Each energy had a search for lower electronic states. rev-vdW-DF2's also tested for a magnet, and the other methods have spin only where it found one. Wavenumbers are with the slab held still, so by the reduced mass the stretch of a bond to one of its atoms is too low, by up to about half where that atom is much the lighter. Reactants and products are each at their lowest found, and apart, from runs that aren't among those timed here. Atoms count as bonded within 1.22 times the sum of their covalent radii plus 0.1 Å, and hollows of different stacking aren't told apart.", "search": "The learned potential PET-MAD began 18 scans and 40 guesses with the bonds half made, and refined the lowest, which it also tried at 24 other places. Another learned potential climbed from 32 copies of the lowest tops. DFT tried 4 of the lowest paths, and a lower one may exist. Moves between sites and conformers are taken to be faster than the step. One calculator jumped between all these structures, which is the likely cause of any warning on its trajectory's energy.", "known_errors": ["Against 15 barriers of small molecules on Ru, Rh, Ir and NiAl, derived from measurements (three are those of functionals that match molecular beams, one of them RPBE), the mean absolute error was 0.41 eV (46% of the mean size) in rev-vdW-DF2, 0.50 (55%) in r²SCAN+rVV10, 0.35 (39%) in optB88-vdW and 0.16 (18%) in RPBE. On average rev-vdW-DF2 put the 7 from the gas 0.56 eV (77%) too low, the 5 splittings on the surface 0.29 eV (31%) too low and the 3 recombinations 0.28 eV (22%) too high. In rev-vdW-DF2, 29 differences between them of over 0.2 eV (0.87 on average) were 58% off, and 86% had the right sign. So rev-vdW-DF2 missed our pass mark (0.2 eV and 25%, with differences under 50% off and 85% right in sign). RPBE met it. Trends between faces are barely tested. No measured case had a halogen, a precursor or a large ligand, or was on Mo or a silicide.", "A random 162 steps were searched again on PET-MAD alone, about three times as hard and from another seed. In rev-vdW-DF2 its top was over 0.1 eV lower (about 14% of a typical barrier) in 24, and that much higher in 11. Only 10 of the lower ones were converged saddles that lead to the products, and those were at most 0.5 eV lower.", "As a test of the program alone, VASP made r²SCAN+rVV10 single points on the same structures for 1099 steps of smaller fragments without spin. Its barriers differed from our DFT code's by a mean 0.004 eV (0.6% of their mean size), and by at most 0.03."], "outcome": "The top is a saddle that was converged on DFT's forces, with a negative curvature along its mode. DFT relaxations from its two sides gave the structures before and after it. Those could stop at 0.05 eV/Å, so either may be a shelf and no true minimum.", "top_above_the_reactants_eV": {"rev-vdW-DF2": 0.93, "r²SCAN+rVV10": 0.96, "optB88-vdW": 1.01, "RPBE": 0.98, "range": "0.08 eV, 8% of their mean size (0.08 eV without RPBE)"}, "reaction_energy_eV": {"rev-vdW-DF2": -0.7, "r²SCAN+rVV10": -0.81, "optB88-vdW": -0.67, "RPBE": -0.58, "range": "0.23 eV, 33% of their mean size (0.14 eV without RPBE)", "signs": "agree"}, "rates": {"about": "By transition-state theory, at kT/h over the highest in free energy of the top and the two sides, with no tunnelling, diffusion or count of equivalent paths. Where two fragments meet, a constant is per site, and is to be multiplied by both coverages. The adsorbate's atoms vibrate harmonically on a rigid slab, with imaginary modes and those under 50 cm⁻¹ raised to that, which understates the entropy of what is loosely bound.", "°C": [200, 300, 400], "forward": {"rev-vdW-DF2_zero_point_change_to_the_top_eV": -0.2, "rev-vdW-DF2_prefactor_over_the_top_at_300_°C_per_s": "1.0e+13", "log10_rate_constant_per_s": {"rev-vdW-DF2": [5.2, 6.7, 7.7], "r²SCAN+rVV10": [4.9, 6.4, 7.4], "optB88-vdW": [4.4, 6.0, 7.1], "RPBE": [4.7, 6.2, 7.3], "range": [0.8, 0.7, 0.6], "range_without_RPBE": [0.8, 0.7, 0.6]}}, "backward": {"rev-vdW-DF2_zero_point_change_to_the_top_eV": -0.07, "rev-vdW-DF2_prefactor_over_the_top_at_300_°C_per_s": "1.5e+13", "log10_rate_constant_per_s": {"rev-vdW-DF2": [-3.5, -0.6, 1.5], "r²SCAN+rVV10": [-5.1, -1.8, 0.5], "optB88-vdW": [-4.0, -0.9, 1.2], "RPBE": [-2.8, 0.0, 2.0], "range": [2.3, 1.8, 1.5], "range_without_RPBE": [1.6, 1.2, 1.0]}}}, "in_rev-vdW-DF2": {"apart": {"CHNH2*": "C to 1 Al and 2 Ru; N to 1 Al", "CHNH*": "C to 2 Ru; N to 1 Al and 1 Ru", "H*": "H to 2 Ru"}, "along_the_path": {"before": {"eV_against_the_top_on_the_structures_mesh": -0.91, "parting_N3–H4_Å": 1.02, "bonded": "C to 1 Al and 2 Ru; N to 1 Ru"}, "top": {"eV_against_the_top_on_the_structures_mesh": 0.0, "parting_N3–H4_Å": 1.39, "bonded": "C to 1 Al and 2 Ru; N to 1 Al and 1 Ru; H to 1 Al"}, "after": {"eV_against_the_top_on_the_structures_mesh": -1.48, "parting_N3–H4_Å": 2.58, "bonded": "C to 2 Ru; N to 1 Al and 1 Ru; H to 1 Al and 1 Ru"}}, "at_the_top": {"bonds_to_the_slab_Å": {"C1–Ru(s)": [2.05, 2.12], "C1–Al(s)": [2.52], "N3–Ru(s)": [2.17], "N3–Al(s)": [2.48], "H4–Al(s)": [1.96]}, "own_bonds_Å": {"C1–H2": 1.11, "C1–N3": 1.39, "N3–H5": 1.03}, "bader_charge_e": -0.66, "bader_charges_e": {"C1": -0.01, "H2": 0.06, "N3": -1.09, "H4": 0.0, "H5": 0.39}, "work_function_eV": {"clean": 4.91, "with_it": 4.41}, "d_band_centre_of_the_bonded_atoms_when_clean_eV": -0.83, "largest_move_of_a_slab_atom_Å": 0.21, "wavenumbers_cm-1": "1437i 177 259 313 370 456 688 758 781 999 1106 1190 1281 2900 3331", "structure_Å": "C1 0.00 0.00 1.56; H2 0.31 -0.61 2.43; N3 -0.08 1.37 1.80; H4 -1.13 2.17 1.35; H5 0.24 1.71 2.71; Al(s) -1.59 0.99 -0.14; Ru(s) 1.21 0.95 0.10; Ru(s) -0.60 -1.34 0.12"}}, "run_times": ["a search for a fragment's poses with the learned potential PET-MAD (69 atoms): 166 s on 16 vCPUs (Intel Xeon).", "a search for a step's saddles with the learned potential PET-MAD (69 atoms): 663 s on 16 vCPUs (AMD EPYC).", "rev-vdW-DF2 search for a saddle and its ends in our DFT code, with the learned potential PET-MAD choosing the steps, 2 runs (69 atoms): 376 to 434 s each on 16 vCPUs (AMD EPYC).", "rev-vdW-DF2 relaxation of a slab in our DFT code (64 atoms): 22 s on 16 vCPUs (AMD EPYC).", "rev-vdW-DF2 single point on a slab in our DFT code, with a search for lower electronic states, 3 runs (64 to 69 atoms): 40 to 566 s each on 16 vCPUs (Intel Xeon).", "r²SCAN+rVV10 single point on a slab in our DFT code, with a search for lower electronic states, 2 runs (64 to 69 atoms): 60 to 120 s each on 16 vCPUs (AMD EPYC, Intel Xeon).", "optB88-vdW single point on a slab in our DFT code, with a search for lower electronic states, 2 runs (64 to 69 atoms): 40 to 61 s each on 16 vCPUs (Intel Xeon).", "RPBE single point on a slab in our DFT code, with a search for lower electronic states, 2 runs (64 to 69 atoms): 19 to 22 s each on 16 vCPUs (AMD EPYC, Intel Xeon).", "searches for saddles and their ends with a learned potential, and not DFT (69 atoms): 18 s on one shared H100.", "rev-vdW-DF2 force constants of an adsorbate by finite differences in our DFT code (69 atoms): 723 s on 16 vCPUs (Intel Xeon)."]}